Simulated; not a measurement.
{"formula": "Ag2ScAlSe4", "space_group": "Pmn2_1", "property": "lattice thermal conductivity", "of": {"temperature_K": 600}, "method": {"name": "the phonons' Boltzmann equation with three-phonon, four-phonon and isotope scattering, and wave-like tunnelling between branches, on forces from r²SCAN+rVV10", "program": "The DFT code, phono3py 4.13 and FourPhonon 1.3, with our own scripts for the force constants", "known_error": "In our tests near 300 K, some in PBEsol, crystals that were too anharmonic for this method or had imaginary modes came out at 0.3 to 4 times the measured value."}, "notes": ["The crystal is taken as perfectly ordered, and any mixing of its elements on one kind of site, as in a solid solution, would usually lower the conductivity, and greatly if their masses differ widely.", "An element's sites are numbered in the order in which the structure lists them.", "Wavevectors q are in the reciprocal axes of the conventional cell.", "The remaining notes are on the crystal's structure and ground state.", "r²SCAN+rVV10 puts Cu's and Ag's filled d levels too high, so such a compound's gap is typically 0.6 to 1.1 eV too narrow, and can close."], "caution": "Some of these results are doubtful; see the notes after them.", "values": {"conductivity_W_per_m_K": null}, "structure": {"cell": {"a": 8.208, "b": 7.263, "c": 6.866}, "sites": [["Ag", "4b", 0.2415, 0.1945, 0], ["Sc", "2a", 0, 0.3391, 0.4634], ["Al", "2a", 0, 0.6769, 0.9739], ["Se", "2a", 0, 0.3761, 0.836], ["Se", "2a", 0, 0.6629, 0.3215], ["Se", "4b", 0.2382, 0.8423, 0.876]], "relaxed_in": "r²SCAN+rVV10", "starting_structure": "a calculated one from the Alexandria database"}, "ground_state": {"method": "r²SCAN+rVV10", "program": "dft", "energy_above_hull_meV_per_atom": 101, "magnetic_order": "none"}, "notes_on_the_results": {"notes": ["The conductivity isn't settled, since in displacements as large as thermal motion's at 600 K the cubic forces are 33.2% of the harmonic ones, and we trust force constants of the lattice at rest only up to 30%. The fitted force constants give no imaginary phonon.", "Its phonons' widths are on average 19.2% of their frequencies, counting none as over 100%, where we trust this perturbation theory only up to 8%. Without four-phonon scattering, whose calculated rates are unsure once they are so high, the mean width would be 10.0%. The solution itself came to 0.33 W/(m K), as a mean over directions. That and the figures below may be far off, and count as no values. In our tests, crystals that were too anharmonic mostly came out at 0.4 to 0.9 times their measured conductivities, but CuI at 4 times. The force constants were fitted to the forces in 86 randomly displaced supercells, with Born charges found by perturbation theory with r²SCAN.", "By direction, the solution came to 0.38 W/(m K) along a, 0.27 along b and 0.35 along c.", "The heat capacity is 1.59 MJ/(m³ K). In displacements as large as classical thermal motion's, the cubic forces are 33% of the harmonic ones. The strongest bonds set that figure, which says little of a loosely held atom. Over all the modes, most of which carry little heat, the phonons' widths are on average 19.2% of their frequencies, and would be 10.0% without four-phonon scattering. Four-phonon collisions make 42% of the scattering of those that carry the heat.", "Half of the heat is carried by phonons below 24 cm⁻¹, and nine tenths below 198, in a spectrum that reaches 381 and whose widest gap runs from 210 to 260. Half is carried by free paths of over 1.1 nm, in modes that hold 1.3% of the heat capacity. Half is carried by phonons that are faster than 1.1 km/s, and half by those that live longer than 1.0 ps. These medians follow whichever modes still carry the heat, so more scattering can raise them.", "By frequency, in steps of 50 cm⁻¹ from zero, the shares of the heat are 60, 21, 4, 5, 2 and 3%, with 4% above 300. By branch, counted from the lowest at each wavevector, the first 6 carry 18, 29, 4, 1, 1 and 1%, and the other 42 together 46%.", "These are the 8 modes with the largest shares of the heat on this mesh of 441 wavevectors, each with its number of equivalent wavevectors, its frequency, speed and lifetime, and their joint share: branch 2 at q = (1/7, 0, 1/9), ×4, 13 cm⁻¹, 1.6 km/s, 10 ps, 3.7%; branch 2 at q = (0, 1/7, 0), ×2, 10 cm⁻¹, 1.4 km/s, 18 ps, 3.6%; branch 2 at q = (0, 1/7, 1/9), ×4, 12 cm⁻¹, 1.6 km/s, 8.5 ps, 3.4%; branch 2 at q = (1/7, 1/7, 0), ×4, 12 cm⁻¹, 1.3 km/s, 12 ps, 3.1%; branch 2 at q = (1/7, 0, 0), ×2, 8 cm⁻¹, 1.3 km/s, 21 ps, 3.0%; branch 1 at q = (1/7, 0, 0), ×2, 7 cm⁻¹, 1.3 km/s, 21 ps, 2.9%; branch 1 at q = (1/7, 0, 1/9), ×4, 10 cm⁻¹, 1.3 km/s, 11 ps, 2.5%; branch 2 at q = (0, 0, 1/9), ×2, 6 cm⁻¹, 1.2 km/s, 21 ps, 2.2%. The modes nearest Γ also stand for the longer waves that the mesh misses, so their shares, and those of the lowest frequencies, depend on the mesh. The four-phonon rates are sampled at random, so the lifetime and share of a mode that is scattered mostly that way can be far off.", "It would be 29% higher without four-phonon scattering, the same with one isotope of each element, and the same by relaxation times, which treat every collision as resisting the flow. Tunnelling between modes gives 69% of it, or 0.23 W/(m K), which is left out of the shares of the heat above. Our own correction for the longest sound waves, which phono3py's mesh samples poorly, gives 4% of the conductivity. In grains of 100 nm, whose walls scatter every phonon, it is 0.33 W/(m K), or 100% as much. That includes 0.23 W/(m K) of tunnelling, which was calculated again with the walls' scattering added to the modes' widths. Of the heat in those grains, tunnelling aside, half is carried below 33 cm⁻¹ and nine tenths below 199, and the lowest three branches carry 48%. With tunnelling, the conductivity within such a grain is 0.37 W/(m K) along a, 0.26 along b and 0.34 along c. Tunnelling isn't calculated again for the mean values without four-phonon scattering and with one isotope of each element, but is held at 0.23 W/(m K).", "By the fitted force constants, the lowest optical mode at Γ is 23 cm⁻¹, moving the atoms mostly along a, with 69% of its kinetic energy on Ag and 31% on Se (15% on Se2 and 14% on Se1); and the lowest mode of the waves that double the cell, at q = (0, 1/2, 0), is 18 cm⁻¹, moving the atoms mostly along a, with 51% of its kinetic energy on Ag and 42% on Se (16% on Se3 and 14% on Se1). Under 40 cm⁻¹ the fit can be off by tens of cm⁻¹, and can hide a weak instability. A mode can be low because its atoms are heavy, so these shares needn't show which atom is held most loosely.", "At 600 K its phonons are strongly damped. Heat then also shifts their frequencies, which is left out, and can change the value by a third or more.", "A separate calculation of its harmonic spectrum, by frozen waves, found no imaginary mode at its own wavevectors."]}, "run_times": {"this_property": ["Drawing of randomly displaced supercells: 2 s on 4 vCPUs (Intel Xeon).", "r²SCAN+rVV10 single point, 90 runs: from 5 s (48 atoms, 4 k-points) to 52 s (80 atoms, 4 k-points) on 16 vCPUs, summing to 28 min.", "r²SCAN DFPT permittivity and Born charges with their ground state (16 atoms, 36 k-points, further k-points of its own for the field's response): 67 s on 16 vCPUs (Intel Xeon).", "phono3py and FourPhonon, phonon Boltzmann transport with three-phonon scattering and randomly sampled four-phonon processes, after a fit of force constants to given forces (16 atoms, 441 three-phonon q-points): 3.5 min on 16 vCPUs (AMD EPYC).", "Together these used 8.7 vCPU-hours."]}}